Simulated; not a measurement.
{"formula": "Ba2TaN3", "space_group": "C2/c", "property": "surface energy and band edges", "of": {"face": "(0 0 1)", "termination": "N, with Ba at 0.34 Å beneath it as cut"}, "method": {"name": "r²SCAN on a slab, with HSE06 for the band edges that are marked so", "program": "dft", "known_error": "In our tests on ten faces, ionisation energies were on average 0.4 eV off in HSE06 and 0.8 in r²SCAN, and up to 1.1 and 1.7 too low (MgO), and seven faces' affinities 0.3 and 0.4 eV off on average, and up to 0.9 and 1.2; the surface energy is untested."}, "notes": ["The band edges are the crystal's own, and leave out the face's states in the gap.", "The cut breaks 16.4 Ba–N (2.79 to 2.95 Å) bonds per nm², for the two new faces together.", "The slab is bare and stoichiometric. A learned potential (PET-OMat) chose its cut and starting positions, from which r²SCAN relaxed it, with its middle held. A reconstruction may have been missed.", "The values leave out spin–orbit coupling.", "The remaining notes are on the crystal's structure and ground state.", "One of its competing phases is an azide, and r²SCAN makes azides too stable beside N₂. So an azide can seem stable though the real one would release energy by giving off N₂.", "The gap in r²SCAN is typically 20 to 30% too narrow, by our tests."], "structure": {"cell": {"a": 6.171, "b": 11.853, "c": 13.303, "beta": 91.19}, "sites": [["Ba", "8f", 0.2435, 0.1141, 0.4238], ["Ba", "8f", 0.2495, 0.1977, 0.859], ["Ta", "8f", 0.2403, 0.4972, 0.3336], ["N", "4e", 0, 0.0072, 0.25], ["N", "4e", 0, 0.5599, 0.25], ["N", "8f", 0.1911, 0.3428, 0.3713], ["N", "8f", 0.2255, 0.0903, 0.0503]], "relaxed_in": "r²SCAN", "starting_structure": "a calculated one from the Materials Project", "slab": {"atoms": 48, "thickness_A": 26.6, "surface_cell": {"a": 6.17, "b": 6.68, "gamma": 62.5}}}, "values": {"surface_energy_J_per_m2": 0.75, "ionisation_energy_eV": 3.96, "electron_affinity_eV": 1.58, "ionisation_energy_hse06_eV": 4.37, "electron_affinity_hse06_eV": 1.38, "gap_at_face_eV": 2.05, "filled_surface_states_above_valence_top_eV": 0.33, "tensile_surface_stress_averaged_over_directions_N_per_m": 1.1, "outer_atoms_move_out_from_slab_middle_A": {"N": -0.18}}, "ground_state": {"method": "r²SCAN", "program": "dft", "energy_above_hull_meV_per_atom": 0, "magnetic_order": "none"}, "run_times": {"this_property": ["The learned potential PET-OMat, first guess at the structure, which DFT may not use (24 atoms): 15 s on 4 vCPUs (AMD EPYC).", "The learned potential PET-OMat, screening and relaxations of candidate slabs, 3 runs (at most 128 atoms): from 37 s (1 face) to 8.4 min (16 faces) on 16 vCPUs, summing to 11 min.", "r²SCAN relaxation in a fixed cell, 5 runs (cell with vacuum): from 13 s (24 atoms, 9 k-points, 5 steps) to 51 s (48 atoms, 6 k-points, 8 steps) on 16 vCPUs (AMD EPYC), summing to 2.8 min.", "r²SCAN single point, 6 runs: from 10 s (24 atoms, 12 k-points, cell with vacuum) to 44 s (72 atoms, 8 k-points, cell with vacuum) on 16 vCPUs (AMD EPYC), summing to 2.4 min.", "r²SCAN single point, 4 runs: from 17 s (24 atoms, 4 k-points, cell with vacuum) to 33 s (48 atoms, 2 k-points, cell with vacuum) on 4 vCPUs (AMD EPYC), summing to 1.8 min.", "r²SCAN single point with band energies, 2 runs (cell with vacuum): 44 s (48 atoms, 12 k-points, bands at 20 k-points) and 71 s (72 atoms, 8 k-points, bands at 17 k-points) on 16 vCPUs (AMD EPYC).", "r²SCAN single point with band energies (24 atoms, 24 k-points, bands at 1 k-point): 22 s on 4 vCPUs (AMD EPYC).", "HSE06 single point with band energies (24 atoms, 24 k-points, bands at 3 k-points): 28 s on 32 vCPUs (AMD EPYC).", "HSE06 single point, 2 runs (cell with vacuum): 3.7 min (24 atoms, 4 k-points) and 6.2 min (48 atoms, 2 k-points) on 16 vCPUs (AMD EPYC).", "Together these used 8.0 vCPU-hours.", "These runs were for 3 cuts of its faces together."]}}